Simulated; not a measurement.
{"formula": "Ba3Sr2CaS6", "space_group": "C2/m", "property": "electric field gradients and quadrupole couplings", "method": {"name": "r²SCAN+rVV10", "program": "dft", "known_error": "In our tests on 74 crystals, 83 quadrupole couplings of various elements lay typically 10% from the measured ones, and within 25% four times in five, though small ones can be far off."}, "notes": ["The gradients are for atoms at rest. Vzz is the tensor's principal value of largest size. A coupling is the size of eQVzz/h, for the isotope's tabulated quadrupole moment Q (Stone, IAEA, INDC(NDS)-0833, 2021). A site's number counts its element's sites in the structure's order.", "The remaining notes are on the crystal's structure and ground state.", "The gap in r²SCAN+rVV10 is typically 20 to 30% too narrow, by our tests."], "structure": {"cell": {"a": 7.521, "b": 13.022, "c": 7.551, "beta": 109.41}, "sites": [["Ba", "2a", 0, 0, 0], ["Ba", "4g", 0, 0.3325, 0], ["Sr", "4h", 0, 0.1666, 0.5], ["Ca", "2d", 0, 0.5, 0.5], ["S", "4i", 0.2517, 0, 0.7317], ["S", "8j", 0.2397, 0.3373, 0.731]], "relaxed_in": "r²SCAN+rVV10", "starting_structure": "a calculated one from the Alexandria database"}, "values": {"sites": {"Ba1": {"Vzz_1e21_V_per_m2": -4.85, "asymmetry": 0.41, "isotope": "137Ba", "quadrupole_coupling_size_MHz": 27.7, "highest_NQR_line_MHz": 14.2}, "Ba2": {"Vzz_1e21_V_per_m2": -3.98, "asymmetry": 0.01, "isotope": "137Ba", "quadrupole_coupling_size_MHz": 22.7, "highest_NQR_line_MHz": 11.3}, "Sr": {"Vzz_1e21_V_per_m2": 1.69, "asymmetry": 0.01, "isotope": "87Sr", "quadrupole_coupling_size_MHz": 12.5, "highest_NQR_line_MHz": 2.08}, "Ca": {"Vzz_1e21_V_per_m2": 0.33, "asymmetry": 0.13, "isotope": "43Ca", "quadrupole_coupling_size_MHz": 0.329, "highest_NQR_line_MHz": 0.07}, "S1": {"Vzz_1e21_V_per_m2": 0.93, "asymmetry": 0.41, "Vzz_axis": "along its bonds to Ba and Ca", "isotope": "33S", "quadrupole_coupling_size_MHz": 1.56, "highest_NQR_line_MHz": 0.804}, "S2": {"Vzz_1e21_V_per_m2": 0.91, "asymmetry": 0.26, "Vzz_axis": "along its bonds to Ba and Ca", "isotope": "33S", "quadrupole_coupling_size_MHz": 1.52, "highest_NQR_line_MHz": 0.771}}}, "ground_state": {"method": "r²SCAN+rVV10", "program": "dft", "energy_above_hull_meV_per_atom": 30, "magnetic_order": "none"}, "notes_on_the_results": {"notes": ["By Löwdin's projections, S1's p orbital along the axis of Vzz holds 1.62 electrons, and the two across it 1.62 each on average; S2's p orbital along the axis of Vzz holds 1.62 electrons, and the two across it 1.62 each on average. These counts move charge from anions to cations, so they compare only between sites with like neighbours, and to about 0.03 electron. In our tests an imbalance of under 0.2 electron followed the gradient poorly."]}, "run_times": {"this_property": ["r²SCAN+rVV10 single point with electric field gradients (12 atoms, 5×5×5 k-mesh): 10 s on 16 vCPUs (AMD EPYC).", "r²SCAN+rVV10 single point (12 atoms, 5×5×5 k-mesh): 9 s on 16 vCPUs (AMD EPYC).", "Together these used 5.1 vCPU-minutes."]}}